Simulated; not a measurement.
{"formula": "CoRh2", "space_group": "Cm", "property": "relaxed structure and formation energy", "method": {"name": "r²SCAN", "program": "dft", "known_error": "On magnetic metals in our tests, it missed measured formation enthalpies by 0.08 eV per atom and volumes by 2% on average. Its competing phases and elements may have used any of our builds. Put on one zero, their energies agreed within 0.13 meV per atom in nine of ten, but about one magnetic run in fifty ended in another state."}, "notes": ["A learned potential took the relaxation's first steps, and DFT finished it. No distortion of lower symmetry was looked for, except any that an order of spins or orbitals brings, so the crystal may be unstable against one.", "The hull is built from a list of measured and predicted phases of these elements, in the same method. Most of those were relaxed by a learned potential and then loosely by DFT, which in a few left the potential's cell as it was.", "In our tests the cohesive energies of 22 transition metals missed by 0.4 eV per atom on average, and a compound carries its elements' errors in proportion.", "The states at the Fermi level are averaged over about 0.1 eV.", "A label such as Co1 counts that element's sites, in the structure's order.", "The formation energy is relative to ferromagnetic fcc Co (lower in r²SCAN than its usual form) and fcc Rh.", "Our list of phases has no other structure of this formula, so none was compared.", "r²SCAN puts the magnetic metals Cr, Fe and Co too low in energy beside many of their compounds, so one that has been made can seem unstable, most of all where that element is among its competing phases. In our tests, the formation energies of CoSb, Co₂P, Zr₂Co, HfCo₂, FeGe, FeSi and Cr₃Si lay about 0.1 to 0.2 eV per atom above measured ones, but those of Pt's alloys with Cr or Fe (CrPt₃, FePt, FePt₃ and Fe₃Pt) lay about as far below.", "The calculation leaves out spin–orbit coupling, which is strong on Rh, and can change or remove the moments, and with them the order and any gap.", "r²SCAN can give a metal moments that are too large, or that the real one lacks, and can choose the wrong order."], "values": {"formation_energy_eV_per_atom": 0.022, "energy_above_hull_meV_per_atom": 40, "cohesive_energy_eV_per_atom": 5.18, "band_gap_eV": 0.0, "states_at_fermi_level_per_eV_per_atom": 1.05, "unenhanced_sommerfeld_coefficient_mJ_per_K2_per_mol_of_atoms": 2.48, "density_g_per_cm3": 11.24, "volume_Å3_per_atom": 13.04, "magnetic_order": "ferromagnetic", "kind_of_order_is_decided_in_this_method": true, "net_moment_μB_per_formula_unit": 3.3, "dimensions_of_bonding": 3, "is_polar": true, "nearest_neighbours_Å": {"Co–Rh": 2.54, "Rh–Rh": 2.59}, "neighbours": {"Co1": "8 Rh at 2.54 to 2.70 Å and 4 Co (2 at 2.61 and 2 at 2.67 Å) [anticuboctahedron]", "Co2": "8 Rh at 2.57 to 2.68 Å and 4 Co (2 at 2.61 and 2 at 2.67 Å) [anticuboctahedron]", "Rh1": "4 Co (1 at 2.54, 2 at 2.58 and 1 at 2.65 Å) and 8 Rh (2 at 2.65, 4 at 2.67 and 2 at 2.69 Å) [anticuboctahedron]", "Rh2": "9 Rh (1 at 2.59, 2 at 2.63 and 6 at 2.67 Å) and 3 Co (2 at 2.62 and 1 at 2.68 Å) [anticuboctahedron]", "Rh3": "8 Rh at 2.59 to 2.69 Å and 4 Co (2 at 2.68 and 2 at 2.70 Å) [anticuboctahedron]", "Rh4": "5 Co (3 at 2.57 and 2 at 2.64 Å) and 7 Rh (2 at 2.65, 1 at 2.66 and 4 at 2.67 Å) [anticuboctahedron]"}, "lowest_mixture_of_other_formulas": [{"formula": "Co7Rh6", "space_group": "R-3m", "share_of_atoms": 0.619, "formation_energy_eV_per_atom": -0.029, "structure_is_from": "our own calculations"}, {"formula": "Rh", "share_of_atoms": 0.381}], "energy_above_that_mixture_meV_per_atom": 40}, "structure": {"cell": {"a": 9.619, "b": 2.666, "c": 6.294, "beta": 104.22}, "sites": [["Co", "2a", 0, 0, 0], ["Co", "2a", 0.3351, 0, 0.678], ["Rh", "2a", 0.053, 0, 0.6241], ["Rh", "2a", 0.3935, 0, 0.2823], ["Rh", "2a", 0.6698, 0, 0.3403], ["Rh", "2a", 0.7261, 0, 0.9471]], "relaxed_in": "r²SCAN", "before_relaxation": {"source": "a calculated one from the Alexandria database", "space_group": "Cm", "cell": {"a": 9.731, "b": 2.682, "c": 6.336, "beta": 104.16}, "sites": [["Co", "2a", 0, 0, 0], ["Co", "2a", 0.3377, 0, 0.6806], ["Rh", "2a", 0.0554, 0, 0.625], ["Rh", "2a", 0.3946, 0, 0.2838], ["Rh", "2a", 0.6702, 0, 0.3409], ["Rh", "2a", 0.7263, 0, 0.9494]]}}, "run_times": {"relaxation_and_ground_state": ["The learned potential PET-OMat, first guess at the structure, which DFT may not use (6 atoms): 7 s on 4 vCPUs (AMD EPYC).", "r²SCAN single point, 6 runs (6 atoms): from 20 s (120 k-points, spin-polarised) to 51 s (648 k-points, spin-polarised, light settings) on 4 vCPUs, summing to 3.7 min.", "r²SCAN single point, 13 runs (spin-polarised): from 15 s (12 atoms, 320 k-points, light settings) to 2.1 min (12 atoms, 576 k-points) on 16 vCPUs, summing to 11 min.", "r²SCAN relaxation, 2 runs (6 atoms, spin-polarised): 2.8 min (1,152 k-points, 4 steps) and 3.6 min (480 k-points, 5 steps) on 4 vCPUs.", "r²SCAN relaxation, 4 runs (spin-polarised): from 35 s (12 atoms, 300 k-points, 5 steps) to 2.5 min (12 atoms, 280 k-points, 6 steps) on 16 vCPUs, summing to 6.0 min.", "r²SCAN single point with band energies, 2 runs (6 atoms, 1,152 k-points, bands at 388 k-points, spin-polarised): 99 s to 3.9 min each on 4 vCPUs.", "Together these used 5.7 vCPU-hours."]}}